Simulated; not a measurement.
{"formula": "Ag3Au6Ga", "space_group": "P2_1/m", "property": "Bader charges", "method": {"name": "r²SCAN, with Bader's analysis of the density", "program": "our DFT code", "known_error": "In our tests on over 100 crystals, our DFT code's and VASP's mean charges of an element differed by 0.01 e in the median, and by about 0.3 e at most, in perchlorates, where our DFT code's match a calculation with all the electrons."}, "notes": ["Sites are numbered by element in the order of the structure's list, and are given only where an element's atoms differ by 0.05 e or more.", "A Bader charge is not an oxidation state: in a salt it's usually smaller, and in an alloy it also counts how the atoms share the space.", "Our own script averages the atoms' charges, and gives any maximum of the density on a bond between two like atoms of a non-metal or metalloid to those atoms.", "Electrons between the atoms, as in an electride, count as an atom's unless the density has a maximum there.", "The values leave out spin–orbit coupling."], "values": {"mean_charges_e": {"Ag": 0.22, "Au": -0.24, "Ga": 0.76}, "charges_of_unlike_sites_e": {"Au1": -0.22, "Au2": -0.36, "Au3": -0.22, "Au4": -0.18, "Au5": -0.27, "Au6": -0.18}, "mean_basin_volumes_Å3": {"Ag": 15.9, "Au": 18.9, "Ga": 12.3}}, "structure": {"cell": {"a": 9.178, "b": 4.131, "c": 9.169, "beta": 92.52}, "sites": [["Ag", "2e", 0.0547, 0.25, 0.3997], ["Ag", "2e", 0.2535, 0.25, 0.0186], ["Ag", "2e", 0.841, 0.25, 0.7905], ["Au", "2e", 0.1401, 0.25, 0.7089], ["Au", "2e", 0.3781, 0.25, 0.3371], ["Au", "2e", 0.5492, 0.25, 0.889], ["Au", "2e", 0.6574, 0.25, 0.1843], ["Au", "2e", 0.7498, 0.25, 0.4892], ["Au", "2e", 0.9524, 0.25, 0.0943], ["Ga", "2e", 0.4229, 0.25, 0.6249]], "relaxed_in": "r²SCAN", "starting_structure": "a calculated one from the Alexandria database"}, "ground_state": {"method": "r²SCAN", "program": "our DFT code", "energy_above_hull_meV_per_atom": 29, "magnetic_order": "none"}, "run_times": {"this_property": ["Our DFT code, r²SCAN single point with Bader charges (20 atoms, 256 k-points): 83 s on 16 vCPUs (Intel Xeon)."]}}